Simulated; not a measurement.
{"formula": "LaNi3Ga4", "space_group": "P4/mmm", "property": "relaxed structure and formation energy", "method": {"name": "r²SCAN", "program": "dft", "known_error": "On alloys and other crystals with few anions or none in our tests, it missed measured formation enthalpies by 0.05 eV per atom and volumes by 1.5% on average. Its competing phases and elements may have used any of our builds. Put on one zero, their energies agreed within 0.13 meV per atom in nine of ten, but about one magnetic run in fifty ended in another state."}, "notes": ["A learned potential took the relaxation's first steps, and DFT finished it. No distortion of lower symmetry was looked for, except any that an order of spins or orbitals brings, so the crystal may be unstable against one.", "The hull is built from a list of measured and predicted phases of these elements, in the same method. Most of those were relaxed by a learned potential and then loosely by DFT, which in a few left the potential's cell as it was.", "In our tests the cohesive energies of 22 transition metals missed by 0.4 eV per atom on average, and a compound carries its elements' errors in proportion.", "The states at the Fermi level are averaged over about 0.1 eV.", "A label such as Ni1 counts that element's sites, in the structure's order.", "The formation energy is relative to double hcp La, ferromagnetic fcc Ni and α-Ga.", "Our list of phases has no other structure of this formula, so none was compared."], "structure": {"cell": {"a": 4.062, "c": 7.916}, "sites": [["La", "1a", 0, 0, 0], ["Ni", "1b", 0, 0, 0.5], ["Ni", "2h", 0.5, 0.5, 0.1525], ["Ga", "4i", 0, 0.5, 0.3292]], "relaxed_in": "r²SCAN", "before_relaxation": {"source": "a calculated one from the Alexandria database", "space_group": "P4/mmm", "cell": {"a": 4.126, "c": 7.911}, "sites": [["La", "1a", 0, 0, 0], ["Ni", "1b", 0, 0, 0.5], ["Ni", "2h", 0.5, 0.5, 0.1517], ["Ga", "4i", 0, 0.5, 0.3268]]}}, "values": {"formation_energy_eV_per_atom": -0.454, "energy_above_hull_meV_per_atom": 106, "cohesive_energy_eV_per_atom": 4.11, "band_gap_eV": 0.0, "states_at_fermi_level_per_eV_per_atom": 0.58, "unenhanced_sommerfeld_coefficient_mJ_per_K2_per_mol_of_atoms": 1.36, "density_g_per_cm3": 7.55, "volume_Å3_per_atom": 16.32, "magnetic_order": "none", "dimensions_of_bonding": 3, "is_polar": false, "nearest_neighbours_Å": {"Ni–Ni": 2.41, "Ni–Ga": 2.44, "La–Ni": 3.12}, "neighbours": {"La": "8 Ni at 3.12 Å and 8 Ga at 3.30 Å", "Ni1": "8 Ga at 2.44 Å [cube]", "Ni2": "1 Ni at 2.41 Å, 4 Ga at 2.47 Å and 4 La at 3.12 Å", "Ga": "4 Ni (2 at 2.44 and 2 at 2.47 Å), 5 Ga (1 at 2.70 and 4 at 2.87 Å) and 2 La at 3.30 Å"}, "lowest_mixture_of_other_formulas": [{"formula": "LaNi2Ga3", "space_group": "Cmcm", "share_of_atoms": 0.75, "formation_energy_eV_per_atom": -0.612, "structure_is_by_analogy": true}, {"formula": "NiGa", "space_group": "P6/mmm", "share_of_atoms": 0.25, "formation_energy_eV_per_atom": -0.402, "structure_is_by_analogy": true}], "energy_above_that_mixture_meV_per_atom": 106}, "notes_on_the_results": {"notes": ["The NiGa in the mixture lies 41 meV per atom below a measured form, which is in space group Pm-3m (COD 1523760).", "No lower state came from starting with parallel or opposed spins."]}, "run_times": {"relaxation_and_ground_state": ["The learned potential PET-OMat, first guess at the structure, which DFT may not use (8 atoms): 7 s on 4 vCPUs (AMD EPYC).", "r²SCAN single point, 12 runs: from 7 s (8 atoms, 216 k-points, light settings) to 30 s (16 atoms, 144 k-points, spin-polarised, light settings) on 4 vCPUs (AMD EPYC), summing to 3.2 min.", "r²SCAN relaxation (8 atoms, 294 k-points, 5 steps): 17 s on 4 vCPUs (AMD EPYC).", "r²SCAN single point with band energies (8 atoms, 384 k-points, bands at 160 k-points): 17 s on 4 vCPUs (AMD EPYC).", "Together these used 15 vCPU-minutes."]}}